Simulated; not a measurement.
{"formula": "BaAg2SiSe4", "space_group": "I-42m", "property": "Raman spectrum", "method": {"name": "harmonic modes at Γ, from force constants by displacements in r²SCAN+rVV10, and Born charges and Raman tensors by perturbation theory in r²SCAN, with Placzek's formula for a powder's areas at 532 nm and 300 K, off resonance", "program": "The DFT code, with our own scripts for the modes, their symmetries and their areas", "known_error": "In our tests on 40 insulators, half of 110 measured Raman lines were met within 1.4%, and nine in ten within 7%; the line of largest area was the one that is measured strongest in 8 of 10 crystals (whose spectra we took from memory), and no efficiency was set against a measured one."}, "notes": ["Strongest means of largest area. Widths aren't calculated, and a narrow line may stand taller.", "A mode whose frequency is imaginary or zero has no Raman strength.", "Only a few kinds of bond are examined in naming a mode's motion, so it may also stretch others.", "A negative frequency is an imaginary one.", "The remaining notes are on the crystal's structure and ground state.", "r²SCAN+rVV10 puts Cu's and Ag's filled d levels too high, so such a compound's gap is typically 0.6 to 1.1 eV too narrow, and can close."], "caution": "Some of these results are doubtful; see the notes after them.", "structure": {"cell": {"a": 7.073, "c": 8.221}, "sites": [["Ag", "4d", 0, 0.5, 0.25], ["Ba", "2a", 0, 0, 0], ["Si", "2b", 0, 0, 0.5], ["Se", "8i", 0.1887, 0.1887, 0.3458]], "relaxed_in": "r²SCAN+rVV10", "starting_structure": "a calculated one from the Open Quantum Materials Database"}, "values": {"lines_allowed_by_symmetry": 14, "strongest_line_cm-1": 227, "strongest_line_percent_of_area": 59, "strongest_line_efficiency_1e-9_per_cm_per_sr": 1500, "total_efficiency_1e-9_per_cm_per_sr": 2500, "lines": [{"frequency_cm-1": -15, "symmetry": "B1", "area_percent_of_strongest": null, "kinetic_energy_and_motion": "Ag 100%"}, {"frequency_cm-1": 35, "symmetry": "E", "area_percent_of_strongest": null, "kinetic_energy_and_motion": "Se 39%, Ba 33%, Ag 27%"}, {"frequency_cm-1": 48, "symmetry": "B2", "area_percent_of_strongest": null, "kinetic_energy_and_motion": "Ag 66%, Ba 19%"}, {"frequency_cm-1": 78, "symmetry": "E", "area_percent_of_strongest": 4, "kinetic_energy_and_motion": "Ag 75%, Se 20%"}, {"frequency_cm-1": 101, "symmetry": "B2", "area_percent_of_strongest": "<1", "kinetic_energy_and_motion": "Ba 57%, Se 36%"}, {"frequency_cm-1": 106, "symmetry": "E", "area_percent_of_strongest": 2, "kinetic_energy_and_motion": "Se 47%, Ba 44%"}, {"frequency_cm-1": 116, "symmetry": "A1", "area_percent_of_strongest": 1, "kinetic_energy_and_motion": "Se 100%; bends SiSe₄ groups"}, {"frequency_cm-1": 126, "symmetry": "E", "area_percent_of_strongest": "<1", "kinetic_energy_and_motion": "Se 51%, Ag 43%; stretches Ag–Se"}, {"frequency_cm-1": 149, "symmetry": "B1", "area_percent_of_strongest": 19, "kinetic_energy_and_motion": "Se 100%; bends SiSe₄ groups"}, {"frequency_cm-1": 164, "symmetry": "B2", "area_percent_of_strongest": 9, "kinetic_energy_and_motion": "Se 87%; bends SiSe₄ groups"}, {"frequency_cm-1": 180, "symmetry": "E", "area_percent_of_strongest": 33, "kinetic_energy_and_motion": "Se 79%, Ag 17%; bends SiSe₄ groups"}, {"frequency_cm-1": 227, "symmetry": "A1", "area_percent_of_strongest": 100, "kinetic_energy_and_motion": "Se 100%; stretches Si–Se symmetrically"}, {"frequency_cm-1": 402, "symmetry": "B2", "area_percent_of_strongest": "<1", "kinetic_energy_and_motion": "Si 84%, Se 16%; stretches Si–Se antisymmetrically"}, {"frequency_cm-1": 413, "symmetry": "E", "area_percent_of_strongest": "<1", "kinetic_energy_and_motion": "Si 82%, Se 18%; stretches Si–Se antisymmetrically"}], "optical_modes_by_where_symmetry_allows_them": {"Raman": "2A1 + 2B1", "Raman and infrared": "4B2 + 6E", "neither Raman nor infrared": "A2"}, "mean_electronic_permittivity": 6.63}, "ground_state": {"method": "r²SCAN+rVV10", "program": "dft", "energy_above_hull_meV_per_atom": 0, "magnetic_order": "none"}, "notes_on_the_results": {"notes": ["Its lines under 50 cm⁻¹ aren't counted among the strongest, in the shares or in the efficiencies. They lie close to the laser's own line, and their areas go nearly as the inverse square of an unsure frequency. As calculated, and in percent of the strongest line above 50 cm⁻¹, those areas are under 1 at 35 and 9 at 48 cm⁻¹.", "In the vibration at 227 cm⁻¹, with the largest move of an atom taken as 0.1 Å, the first-order changes of length include +0.10 Å for Si–Se (2.27 Å long), −0.03 Å for Ag–Se (2.69 Å long) and −0.06 to 0.00 Å for Ba–Se (3.36 to 3.41 Å long, and changing most at 3.36).", "With a least direct gap of only 1.33 eV in r²SCAN+rVV10, the Raman strengths are rough, and in our test a gap of 1.2 eV gave ZnO the wrong strongest line. They grow fast as a gap narrows, so any error in the gap shows in them, and a laser of 2.33 eV that is near the real gap, or above it, gives other strengths, by resonance.", "The lowest frequency is too near zero to tell whether the crystal would distort, since for such a vibration a real one under 20 cm⁻¹ can't be told from an imaginary one.", "Polar modes are given at their transverse frequencies, with only the Raman area that is scattered within about 15 cm⁻¹ of those. Their longitudinal and oblique waves scatter at other frequencies, up to 428 cm⁻¹, and are left out of the lines, the total and the shares.", "Its harmonic spectrum, by frozen waves, has a mode of 15i cm⁻¹ at Γ, so the crystal may distort at 0 K, and all of this is for the undistorted structure."]}, "run_times": {"this_property": ["r²SCAN+rVV10 finite-difference Γ-point phonons with their ground state (8 atoms, 5×5×5 k-mesh): 43 s on 16 vCPUs (AMD EPYC).", "r²SCAN DFPT permittivity and Born charges with their ground state (8 atoms, 5×5×5 k-mesh, further k-points of its own for the field's response): 22 s on 16 vCPUs (AMD EPYC).", "r²SCAN DFPT Raman tensors and χ⁽²⁾ with their ground state (8 atoms, 4×4×4 k-mesh, 7×7×7 k-mesh for the density and further k-points of its own for the field's response): 3.0 min on 16 vCPUs (AMD EPYC).", "Together these used 66 vCPU-minutes."]}}